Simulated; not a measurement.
{"formula": "BeAlSiO4(OH)", "space_group": "P2_1/c", "property": "relaxed structure and ground state", "method": {"name": "r²SCANh", "program": "dft", "in_general": "The crystal is relaxed with density functional theory in a plane-wave PAW code, using r²SCANh, a hybrid of r²SCAN with a tenth of exact exchange, with spin. DFT starts from a learned potential's guess (PET-MAD or PET-OMat) where that lies near the starting structure, and from the starting structure too where the guess goes far. A few collinear magnetic orders are tried wherever a moment survives, and the relaxation keeps the starting symmetry unless such an order lowers it. All this is at 0 K, for perfectly ordered crystals, without zero-point energy, spin–orbit coupling, a Hubbard U or long-range dispersion forces. Here r²SCAN relaxes each crystal first and searches its magnetic orders. r²SCANh then relaxes it again on a coarser k-mesh, and its energy is corrected to the usual mesh by the change that r²SCAN shows between the two. That leaves an error of about 2 meV per atom in an insulator, and up to 20 in a metal. Where both functionals give a crystal no moments and a gap of over 0.15 eV, and r²SCAN shows that the coarser mesh displaces its structure, that is corrected in the same way."}, "values": {"volume_Å3_per_atom": 8.61, "density_g_per_cm3": 3.11, "formation_energy_eV_per_atom": -2.816, "band_gap_eV": 7.35, "least_direct_gap_eV": 7.49, "magnetic_order": "none"}, "structure": {"cell": {"a": 4.621, "b": 14.297, "c": 4.767, "beta": 100.26}, "sites": [["Be", "4e", 0.0428, 0.1989, 0.3263], ["Al", "4e", 0.4576, 0.5549, 0.2486], ["H", "4e", 0.512, 0.2045, 0.4766], ["Si", "4e", 0.0364, 0.6003, 0.6771], ["O", "4e", 0.026, 0.7001, 0.8433], ["O", "4e", 0.152, 0.6229, 0.3791], ["O", "4e", 0.2634, 0.5324, 0.8815], ["O", "4e", 0.2887, 0.0531, 0.8991], ["O", "4e", 0.3786, 0.1679, 0.3416]], "relaxed_in": "r²SCANh", "starting_structure": "a measured one from the Crystallography Open Database", "before_relaxation": {"space_group": "P2_1/c", "cell": {"a": 4.634, "b": 14.322, "c": 4.78, "beta": 100.31}, "sites": [["Be", "4e", 0.0429, 0.1994, 0.3259], ["Al", "4e", 0.4571, 0.5553, 0.2488], ["H", "4e", 0.489, 0.198, 0.437], ["Si", "4e", 0.0364, 0.6003, 0.6775], ["O", "4e", 0.0248, 0.6998, 0.8431], ["O", "4e", 0.1521, 0.623, 0.38], ["O", "4e", 0.263, 0.5324, 0.8818], ["O", "4e", 0.2887, 0.0531, 0.8994], ["O", "4e", 0.3794, 0.168, 0.3404]]}}, "measured": ["Measured at an unlisted temperature: a = 4.634 Å, b = 14.322 Å, c = 4.780 Å and β = 100.31° (Hazen et al., American Mineralogist 71, 977, 1986; COD 9001014). The relaxed volume is 0.7% smaller. In the measured cell, the relaxed fractional coordinates put every atom but H within 0.01 Å of its measured place, and every H within 0.23 Å. A measured place of H is often rough, above all where it was found with X-rays, which hardly see H and put it too near the atom that it is bonded to."], "notes_on_the_results": {"notes": ["Relaxed BeAlSiO₄(OH): space group P2_1/c, 36 atoms in the primitive cell, 8.61 Å³ per atom, 3.11 g/cm³", "Neighbours: Be has 4 O (1 at 1.60, 1 at 1.62 and 2 at 1.66 Å) [BeO₄ tetrahedron, angles 105 to 114°]. Al has 6 O at 1.85 to 1.97 Å [AlO₆ octahedron, angles 80 to 99°]. H has 1 O at 0.96 Å, and faces 1 O at 2.16 Å (O–H···O 136°). Si has 4 O (1 at 1.62, 1 at 1.63 and 2 at 1.64 Å) [SiO₄ tetrahedron]. O1 has 1 Si at 1.64 Å and 2 Be at 1.66 Å. O2 has 1 Be at 1.62 Å, 1 Si at 1.64 Å and 1 Al at 1.91 Å. O3 and O4 have 1 Si at 1.62 to 1.63 Å and 2 Al at 1.85 to 1.97 Å. O5 has 1 H at 0.96 Å, 1 Be at 1.60 Å and 1 Al at 1.87 Å. The shortest Be–Si distance is 2.75 Å, Be–Be 2.80 Å, Al–Al 2.83 Å, Be–Al 3.07 Å, Al–Si 3.12 Å and Si–Si 3.32 Å.", "DFT ends in this structure both from the starting structure and from a learned potential's guess. Those two relaxations were in r²SCAN, from whose result r²SCANh went on.", "Formation energy: −2.816 eV per atom, from hcp Be (space group P6_3/mmc), fcc Al (space group Fm-3m), H₂ molecules, Si (space group Fd-3m) and O₂ molecules.", "Magnetism: no moments.", "r²SCAN had relaxed the crystal to 8.67 Å³ per atom.", "Band gap (r²SCANh): 7.35 eV, indirect, from the zone-boundary point k = (0, 0, 0.5) to Γ. The least direct gap is 7.49 eV, at Γ. On this structure r²SCAN's gap is 6.40 eV, and its least direct gap is 6.54 eV. Here k is in the reciprocal axes of the conventional cell."]}, "run_times": {"this_calculation": ["The learned potential PET-MAD, first guess at the structure, which DFT may not use (36 atoms): 20 s on 4 vCPUs (AMD EPYC).", "r²SCAN single point, 4 runs (36 atoms): from 7 s to 10 s (both of those: 120 k-points) on 16 vCPUs, summing to 36 s.", "r²SCAN single point (36 atoms, 12 k-points): 7 s on 4 vCPUs (Intel Xeon).", "r²SCAN relaxation, 2 runs (36 atoms): 6 s (30 k-points, 5 steps) and 6 s (24 k-points, 7 steps) on 16 vCPUs (AMD EPYC).", "r²SCANh relaxation (36 atoms, 12 k-points, 5 steps): 50 s on 16 vCPUs (Intel Xeon).", "r²SCAN single point with band energies, 2 runs (36 atoms, 30 k-points): 7 s (bands at 20 k-points) and 11 s (bands at 82 k-points) on 16 vCPUs (AMD EPYC).", "r²SCANh single point with band energies (36 atoms, 16 k-points, bands at 1 k-point): 18 s on 16 vCPUs (AMD EPYC).", "Together these used 38 vCPU-minutes."]}}